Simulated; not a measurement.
{"formula": "YZrSi2", "space_group": "Pmc2_1", "property": "electric field gradients and quadrupole couplings", "method": {"name": "r²SCAN", "program": "dft", "known_error": "In our tests on 74 crystals, 83 quadrupole couplings of various elements lay typically 10% from the measured ones, and within 25% four times in five, though small ones can be far off."}, "notes": ["The gradients are for atoms at rest. Vzz is the tensor's principal value of largest size. A coupling is the size of eQVzz/h, for the isotope's tabulated quadrupole moment Q (Stone, IAEA, INDC(NDS)-0833, 2021). A site's number counts its element's sites in the structure's order."], "caution": "Some of these results are doubtful; see the notes after them.", "values": {"sites": {"Y": {"Vzz_1e21_V_per_m2": 1.03, "asymmetry": 0.53}, "Zr": {"Vzz_1e21_V_per_m2": -1.38, "asymmetry": 0.83, "Vzz_axis": "along a", "isotope": "91Zr", "quadrupole_coupling_size_MHz": 5.86, "highest_NQR_line_MHz": 1.59}, "Si1": {"Vzz_1e21_V_per_m2": -2.16, "asymmetry": 0.6}, "Si2": {"Vzz_1e21_V_per_m2": -2.71, "asymmetry": 0.42}}}, "structure": {"cell": {"a": 3.783, "b": 5.532, "c": 7.47}, "sites": [["Y", "2a", 0, 0.1285, 0], ["Zr", "2b", 0.5, 0.373, 0.3577], ["Si", "2a", 0, 0.3901, 0.6373], ["Si", "2b", 0.5, 0.1283, 0.7141]], "relaxed_in": "r²SCAN", "starting_structure": "a calculated one from the Alexandria database"}, "ground_state": {"method": "r²SCAN", "program": "dft", "energy_above_hull_meV_per_atom": 70, "magnetic_order": "none"}, "notes_on_the_results": {"notes": ["At Y, Si1 and Si2, a coarser mesh of k-points may change the gradient by up to a quarter, or by 0.04 × 10²¹ V/m² where it is small.", "Where the asymmetry is near 1, Vzz's sign and axis say little."]}, "run_times": {"this_property": ["r²SCAN single point with electric field gradients, 2 runs (8 atoms): 11 s (1,152 k-points) and 38 s (2,592 k-points) on 16 vCPUs (Intel Xeon)."]}}